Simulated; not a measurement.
{"property": "segregation of a dopant, solute or vacancy to a planar fault", "host": "Rh", "host_structure": "fcc", "fault": "coherent twin boundary on (1 1 1)", "guest": "Be on a site of Rh", "series": ["Guests on sites of Rh at the coherent twin boundary on (1 1 1) in fcc Rh"], "definition": "A segregation energy is that of the cell with the guest at a site, less that with it at the reference, 8.8 Å from the fault's middle. A negative one means that the fault binds the guest.", "method": "r²SCAN, with plane waves and PAW, in a fixed periodic cell of 192 sites, in which the faults lie 18 Å apart and the guest 9.3 Å from its images. The learned potential PET-MAD, which knows no charge, relaxed 15 starts, with the guest or its neighbours pushed off each site. r²SCAN relaxed every atom, from each ideal site, keeping each start's symmetry. The plane waves faded out smoothly about a cutoff of 450 eV, with Gaussian smearing of 0.2 eV, and energies are taken to zero width. It was relaxed on 4×4×1 k-points, and its energy is on 7×7×2. The DFT code's search for lower electronic states ran on each final structure, on the coarser mesh, and included magnetic ones. PBEsol and RPBE repeated the main sites as single points on r²SCAN's structures, at 360 and 360 eV. The structures were scaled by 0.995 for PBEsol and 1.014 for RPBE, which brings the pure host to that functional's own volume. There is no spin–orbit coupling, and no vibration or temperature. Neighbours are listed out to 3.28 Å, or to 1.22 times the nearest one's distance if that is more.", "known_errors": "No segregation energy has been checked directly. The changes that they imply in an intrinsic fault's energy missed their check against four measured alloys of Cu and Ag, with 5 to 10% of solute: all fell, as measured, but the median error was 75% (8 mJ/m²), and the three of Cu fell too far. Wider or longer cells, or denser k-meshes, moved the energies of ten substitutional solutes in nonmagnetic elemental metals by 0.005 eV (5%) on average, and at most by 0.02. Larger cells weren't tried in compounds. A search with three times the starts and no symmetry changed one of 13 cases drawn at random, none of them an interstitial, by over 0.01 eV. That was Ni in TiN, by 0.06, which can leave its site in several directions. A metal's expansion is an estimate, corrected by the finer mesh's stress and a guessed stiffness, and can differ by 0.05 Å from its relaxed structure's.", "segregation_energy_on_the_site_nearest_the_fault's_middle_eV": {"r2SCAN": -0.092, "PBEsol": -0.108, "RPBE": -0.088}, "agreement": "The methods agree on the sign. They span 0.02, or 21% of their mean size.", "sites": [{"height_ang": 0.0, "segregation_energy_eV": {"r2SCAN": -0.092, "PBEsol": -0.108, "RPBE": -0.088}, "r2SCAN": {"without_the_guest": {"stacking": "hexagonal", "neighbours_ang": "6 Rh at 2.688, 6 Rh at 2.693", "bader_charge_e": -0.01}, "neighbours_ang": "12 Rh at 2.649", "move_off_the_site_ang": 0.0, "bader_charge_e": 1.49, "segregation_on_the_coarser_mesh_eV": -0.103}}, {"height_ang": -2.2, "segregation_energy_eV": {"r2SCAN": -0.089, "PBEsol": -0.077, "RPBE": -0.073}, "r2SCAN": {"without_the_guest": {"stacking": "cubic", "neighbours_ang": "3 Rh at 2.682, 6 Rh at 2.688, 3 Rh at 2.693", "bader_charge_e": 0.01}, "neighbours_ang": "6 Rh at 2.640, 3 Rh at 2.645, 3 Rh at 2.653", "move_off_the_site_ang": 0.01, "bader_charge_e": 1.51, "segregation_on_the_coarser_mesh_eV": -0.113}}, {"height_ang": -4.39, "segregation_energy_eV": {"r2SCAN": -0.002}, "r2SCAN": {"without_the_guest": {"stacking": "cubic", "neighbours_ang": "3 Rh at 2.682, 9 Rh at 2.688", "bader_charge_e": 0.0}, "neighbours_ang": "9 Rh at 2.644, 3 Rh at 2.651", "move_off_the_site_ang": 0.0, "bader_charge_e": 1.51, "segregation_on_the_coarser_mesh_eV": -0.008}}, {"height_ang": -6.58, "segregation_energy_eV": {"r2SCAN": 0.006}, "r2SCAN": {"without_the_guest": {"stacking": "cubic", "neighbours_ang": "12 Rh at 2.688", "bader_charge_e": 0.0}, "neighbours_ang": "6 Rh at 2.643, 3 Rh at 2.649, 3 Rh at 2.657", "move_off_the_site_ang": 0.0, "bader_charge_e": 1.5, "segregation_on_the_coarser_mesh_eV": -0.003}}, {"height_ang": -8.78, "role": "the reference", "stands_at_eV": 0.0, "r2SCAN": {"without_the_guest": {"stacking": "cubic", "neighbours_ang": "12 Rh at 2.688", "bader_charge_e": 0.0}, "neighbours_ang": "6 Rh at 2.643, 6 Rh at 2.652", "move_off_the_site_ang": 0.0, "bader_charge_e": 1.5}}], "change_in_the_fault's_energy_for_each_percent_of_those_sites_mJ_per_m2": {"about": "It's an estimate for dilute guests spread at random, with no segregation. One part sums the energies on the 5 atomic planes of Rh nearest the fault, and is uncertain by about 0.8, from the reference alone. The other is from the fault's own stress, as each per cent changes the lattice by −0.091%, taken as alike along all axes.", "r2SCAN": -6.4, "its_parts": {"from_the_sites": -7.0, "from_the_lattice": 0.6}}, "relaxation_volume_at_the_reference_from_the_cell's_pressure_r2SCAN_ang3": -3.7, "clean_fault_r2SCAN": {"energy_mJ_per_m2": 118, "expansion_along_the_normal_ang": 0.0, "volume_for_each_site_ang3": 13.73}, "perfect_crystal_r2SCAN": {"space_group": "Fm-3m (225)", "unstrained_cell_to_which_the_indices_refer": {"a_ang": 3.801, "b_ang": 3.801, "c_ang": 3.801, "alpha": 90.0, "beta": 90.0, "gamma": 90.0}, "bulk_modulus_at_fixed_shape_and_sites_GPa": 281}, "structures_r2SCAN": {"about": "The atoms are those nearest the guest, in Å from it, with z along the fault's normal.", "cell_ang": [[8.063, -4.655, 0.0], [0.0, 9.311, 0.0], [0.0, 0.0, 35.118]], "at_a_height_of_0.0_ang": ["Be 0.000 0.000 0.000", "Rh -1.324 0.764 -2.162", "Rh -1.324 0.764 2.162", "Rh 0.000 -1.528 -2.162", "Rh 0.000 -1.528 2.162", "Rh 1.324 0.764 -2.162", "Rh 1.324 0.764 2.162", "Rh 1.318 2.299 0.000", "Rh 2.650 -0.008 0.000", "Rh -1.332 -2.291 0.000", "Rh 1.332 -2.291 0.000", "Rh -2.650 -0.008 0.000", "Rh -1.318 2.299 0.000", "Rh -2.684 -1.549 -2.193", "Rh -2.684 -1.549 2.193", "Rh 2.684 -1.549 -2.193", "Rh 2.684 -1.549 2.193", "Rh 0.000 3.099 -2.193", "Rh 0.000 3.099 2.193", "Rh -1.342 -0.775 -4.373", "Rh -1.342 -0.775 4.373", "Rh 0.000 1.550 -4.373", "Rh 0.000 1.550 4.373", "Rh 1.342 -0.775 -4.373", "Rh 1.342 -0.775 4.373", "Rh 4.027 0.778 -2.189", "Rh 4.027 0.778 2.189", "Rh -2.687 3.098 -2.189", "Rh -2.687 3.098 2.189", "Rh -1.339 -3.876 -2.189"], "at_the_reference": ["Be 0.000 0.000 0.000", "Rh 1.322 2.289 0.000", "Rh 2.643 0.000 0.000", "Rh -1.322 -2.289 0.000", "Rh 1.322 -2.289 0.000", "Rh -2.643 0.000 0.000", "Rh -1.322 2.289 0.000", "Rh 1.325 0.765 -2.165", "Rh -1.325 -0.765 2.165", "Rh 1.325 -0.765 2.165", "Rh 0.000 -1.530 -2.165", "Rh 0.000 1.530 2.165", "Rh -1.325 0.765 -2.165", "Rh 2.684 1.550 2.186", "Rh -2.684 -1.550 -2.186", "Rh 0.000 -3.100 2.186", "Rh 2.684 -1.550 -2.186", "Rh -2.684 1.550 2.186", "Rh 0.000 3.100 -2.186", "Rh 1.341 0.774 4.382", "Rh -1.341 -0.774 -4.382", "Rh 0.000 -1.549 4.382", "Rh 1.341 -0.774 -4.382", "Rh -1.341 0.774 4.382", "Rh 0.000 1.549 -4.382", "Rh -4.030 -0.780 2.187", "Rh 2.690 3.100 -2.187", "Rh -2.690 -3.100 2.187", "Rh 4.030 0.780 -2.187", "Rh -1.340 -3.880 -2.187"]}, "run_times": ["r²SCAN relaxation of the perfect crystal, in the DFT code (1 atoms): 13 s on 8 vCPUs (AMD EPYC).", "r²SCAN relaxation of a fault, with single points of it and of the perfect crystal, in the DFT code (16 atoms): 461 s on 16 vCPUs (AMD EPYC).", "a search of a guest's sites and forms on the learned potential PET-MAD (192 atoms): 64 s on 16 vCPUs (Intel Xeon).", "r²SCAN runs of the wide cell without a guest, in the DFT code, 2 runs (192 atoms): 327 to 958 s each on 16 vCPUs (AMD EPYC, Intel Xeon).", "r²SCAN relaxation and single point of a guest at one site, in the DFT code, 5 runs (192 atoms): 1,455 to 3,437 s each on 32 vCPUs (AMD EPYC, Intel Xeon).", "PBEsol search for the perfect crystal's volume, in the DFT code (1 atoms): 7 s on 8 vCPUs (AMD EPYC).", "PBEsol single points on r²SCAN's structures, in the DFT code, 3 runs (192 atoms): 1,327 to 2,459 s each on 16 vCPUs (AMD EPYC 9755, Intel Xeon 6975P-C).", "RPBE search for the perfect crystal's volume, in the DFT code (1 atoms): 8 s on 8 vCPUs (AMD EPYC).", "RPBE single points on r²SCAN's structures, in the DFT code, 3 runs (192 atoms): 1,165 to 4,737 s each on 16 vCPUs (AMD EPYC 9755, Intel Xeon, Intel Xeon 6975P-C)."]}